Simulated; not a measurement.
{"formula": "Rh4Si5", "space_group": "P2_1/m", "property": "dilute substitutional solute", "of": {"solute": "P"}, "method": {"name": "r²SCAN supercell, relaxed in a fixed cell and corrected for its strain", "program": "dft", "known_error": "In pure non-magnetic metals, plain r²SCAN missed 22 measured heats of solution by 0.13 eV on average and up to 0.5, 32 changes of volume by 0.6 Å³ and up to 3.8, with transition metals' the worst, and 18 bindings with a vacancy by 0.07 eV and up to 0.2, and all three heats at saturation were 0.3 to 0.7 eV too high; no compound was checked."}, "notes": ["One atom of P took the place of one of Si or Rh in a supercell of 108 atoms that repeats every 11.9 Å, and the atoms were relaxed in the fixed cell. Each of nine unlike sites was calculated.", "An element's sites are numbered in the order in which the structure lists them."], "structure": {"cell": {"a": 5.941, "b": 3.528, "c": 12.334, "beta": 100.03}, "sites": [["Rh", "2e", 0.1065, 0.25, 0.2735], ["Rh", "2e", 0.209, 0.25, 0.0503], ["Rh", "2e", 0.2878, 0.25, 0.7302], ["Rh", "2e", 0.3001, 0.25, 0.5002], ["Si", "2e", 0.0236, 0.25, 0.8601], ["Si", "2e", 0.4653, 0.25, 0.2237], ["Si", "2e", 0.4877, 0.25, 0.9227], ["Si", "2e", 0.6382, 0.25, 0.6356], ["Si", "2e", 0.8943, 0.25, 0.4235]], "relaxed_in": "r²SCAN", "starting_structure": "a calculated one from the Materials Project"}, "values": {"replaces": "Si", "site": ["Si", "2e", 0.8943, 0.25, 0.4235], "heat_of_solution_from_its_element_eV": -0.06, "chemical_potential_of_the_replaced_atom_for_that_heat_from_its_element_eV": -0.1, "heat_of_solution_at_saturation_eV": 0.47, "change_of_volume_Å3_per_solute_atom": -0.8}, "ground_state": {"method": "r²SCAN", "program": "dft", "energy_above_hull_meV_per_atom": 0, "magnetic_order": "none"}, "notes_on_the_results": {"notes": ["Its heat of solution on Si5 is −0.06 eV, counted from black P (space group Cmce; measured enthalpies usually start from red P or else from white P, which lies higher), so dissolving it gives off heat. That is for the growth of the host that favours the solute most, with a chemical potential, counted from the element at 0 K, of −0.10 eV for Si, in equilibrium with solid RhSi from the Materials Project. The heat would be 0.14 eV on Si4, 0.16 eV on Si1, 0.25 eV on Si2, 0.81 eV on Si3, 1.36 eV on Rh4, 1.66 eV on Rh2, 2.14 eV on Rh1 and 2.19 eV on Rh3, in the growth that favours each. So those differences needn't be site preferences. The P prefers the site of Si5 to that of Rh4 by 1.46 eV where the host is grown poorest in Si, and the site of Si5 to that of Rh4 by 1.39 eV where it is poorest in Rh. At saturation the heat on Si5 is 0.47 eV, with chemical potentials, counted from the elements at 0 K, of −0.52 eV for P and −0.10 eV for Si, in equilibrium with solid RhSi from the Materials Project and solid RhSi₃P₃ from our own calculations. That heat depends on how stable solid RhSi₃P₃ really is, for which only a predicted structure was used. The higher the heat at saturation, the less dissolves.", "With the P on Si5, relaxing moves the nearest atoms: 6 Rh by 0.03 Å inwards on average; 2 Si by 0.05 Å outwards. The P ends 0.03 Å off the site, and as nearest neighbours has 6 Rh at 2.35 to 2.68 Å and 2 Si at 2.76 Å. By the cell's stress and the host's bulk modulus, each atom of P would shrink the crystal by 0.8 Å³, or 5% of a mean atom's volume. This state has no moments, and no run started with one on the solute.", "On Si4 the P would change the volume by −0.8 Å³, and has 6 Rh at 2.33 to 2.51 Å and 2 Si at 2.64 Å. On Si1 it would change the volume by −0.4 Å³, and has 6 Rh at 2.36 to 2.63 Å and 1 Si at 2.77 Å. On Si2 it would change the volume by −0.3 Å³, and has 4 Rh at 2.27 to 2.34 Å and 4 Si at 2.59 to 2.67 Å. On Si3 it would change the volume by −0.1 Å³, and has 4 Rh at 2.43 to 2.50 Å and 5 Si at 2.59 to 2.82 Å. On Rh4 it would change the volume by +3.8 Å³, ends 0.51 Å off the site, and has 4 Si at 2.31 to 2.72 Å and 1 Rh at 2.44 Å.", "No site between the atoms was calculated. Each cell was relaxed again after the P had been pushed 0.3 Å off its place, so that no symmetry could hold it. That gained no more than 0.02 eV. A lower form may still have been missed. Zero-point motion and the entropy of vibrations are left out."]}, "run_times": {"this_property": ["Choice of a supercell: 2 s on 16 vCPUs (AMD EPYC).", "r²SCAN single point, 21 runs: from 15 s (18 atoms, 576 k-points) to 5.0 min (108 atoms, 96 k-points) on 16 vCPUs, summing to 51 min.", "r²SCAN relaxation in a fixed cell, 27 runs (108 atoms, 12 k-points): from 34 s (4 steps) to 2.2 min (7 steps) on 16 vCPUs, summing to 36 min.", "Together these used 23 vCPU-hours.", "Its runs, timed or not, include those on the perfect crystal, but not any shared ones behind its elements' energies and its competing phases."]}}